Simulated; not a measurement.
{"formula": "Ba8Sr2In", "space_group": "P-1", "property": "Bader charges", "method": {"name": "r²SCAN, with Bader's analysis of the density", "program": "our DFT code", "known_error": "In our tests on over 100 crystals, our DFT code's and VASP's mean charges of an element differed by 0.01 e in the median, and by about 0.3 e at most, in perchlorates, where our DFT code's match a calculation with all the electrons."}, "notes": ["Sites are numbered by element in the order of the structure's list, and are given only where an element's atoms differ by 0.05 e or more.", "A Bader charge is not an oxidation state: in a salt it's usually smaller, and in an alloy it also counts how the atoms share the space.", "Our own script averages the atoms' charges, and gives any maximum of the density on a bond between two like atoms of a non-metal or metalloid to those atoms.", "Electrons between the atoms, as in an electride, count as an atom's unless the density has a maximum there."], "caution": "The crystal's structure or ground state is in some doubt; see the notes after the results.", "structure": {"cell": {"a": 6.796, "b": 7.906, "c": 12.429, "alpha": 85.34, "beta": 74.61, "gamma": 89.62}, "sites": [["Ba", "2i", 0.0897, 0.6274, 0.8528], ["Ba", "2i", 0.1541, 0.1409, 0.7022], ["Ba", "2i", 0.331, 0.2015, 0.3154], ["Ba", "2i", 0.4584, 0.7683, 0.0822], ["Sr", "2i", 0.2566, 0.6667, 0.4834], ["In", "1a", 0, 0, 0]], "relaxed_in": "r²SCAN", "starting_structure": "a calculated one from the Alexandria database"}, "values": {"mean_charges_e": {"Ba": 0.39, "Sr": -0.39, "In": -2.34}, "charges_of_unlike_sites_e": {"Ba1": 0.17, "Ba2": 0.6, "Ba3": 0.21, "Ba4": 0.58}, "mean_basin_volumes_Å3": {"Ba": 53.8, "Sr": 68.6, "In": 74.1}}, "ground_state": {"method": "r²SCAN", "program": "our DFT code", "energy_above_hull_meV_per_atom": 41, "magnetic_order": "antiferromagnetic"}, "notes_on_the_results": {"notes": ["The remaining notes are on the crystal's structure and ground state.", "The crystal's relaxation began in space group C2/m with 11 atoms in the primitive cell, and didn't keep that symmetry.", "DFT often gives a metal weak moments that the real one lacks, so this one's may not be real."]}, "run_times": {"this_property": ["Our DFT code, r²SCAN single point with Bader charges, with its SCF unconverged (22 atoms, 98 k-points, spin-polarised): 13 min on 16 vCPUs (AMD EPYC).", "Our DFT code, r²SCAN single point with Bader charges (22 atoms, 98 k-points, spin-polarised): 17 min on 32 vCPUs (AMD EPYC).", "Together these used 13 vCPU-hours."]}}